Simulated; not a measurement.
{"material": "amorphous Ge₃₆P₁₃Te₅₁", "family": "selector and phase-change alloys", "design": {"base": "Te", "second": "Ge", "second_percent": 36, "third": "P", "third_percent": 13, "fourth": null, "fourth_percent": 0}, "nominal_atomic_percent": {"Ge": 36.0, "P": 13.0, "Te": 51.0}, "method": "One cell of this glass, which learned potentials quenched from the melt and DFT then relaxed. One cell's values scatter about the glass's. The melts were cooled under a load, which was chosen to bring six trial glasses near their measured densities. So fast a quench leaves more disorder than a real glass has, and the composition may really crystallise or unmix. VASP then calculated the cells in r²SCAN+rVV10 at one k-point, without spin. A cell counts as relaxed if no force is over 0.15 eV/Å. A learned potential proposes how the ions follow a strain or a field, and directions in which it slides are pinned. That can leave one cell's modulus a fifth too high. The moduli are Voigt's averages, an upper bound. Neighbours are counted within 0.4 Å of the sum of their covalent radii but not across four-membered rings, and their means are over the atoms. The mean bond length averages each kind of bond's median. The formation energy is from the elements' crystals and molecules, whose runs had their own cutoff and k-meshes, with no correction. The electrons' responses are plain r²SCAN's. The spectrum is of independent electrons on a finer mesh, with the empty bands raised by HSE06's shift. Tauc's line is fitted where α is 100,000 to 400,000 per cm. The index is at 1550 nm, from that spectrum alone. The index leaves out the defects' absorption, below the Tauc gap or under 0.25 eV in r²SCAN. A nearly gapless cell's index can be a fifth from the others'.", "check_against_measurements": {"summary": "Against measurements on chalcogenide films and glasses, this method's mean error, and its root-mean-square error in a change, were: density 3% low and 4% (32 cases, and 1 with no value); Young's modulus 14% low and 20% (32 cases); index 7% high and 11% (18 cases); dielectric constant κ 4% high and 24% (8 cases, and 2 with no value); Tauc gap 22% low and 29% (27 cases). Over amorphous materials of all sorts, they were 1% high and 2% for 50 bond lengths, and 1% high and 13% for 53 coordination numbers. Between like materials the Tauc gap did no better than predicting no change. There were too few cases to judge dielectric constant κ. No formation energy or thermal conductivity was compared.", "properties": {"density": {"bar": "met", "least_change_taken_as_resolved": "10%"}, "Young's modulus": {"bar": "missed, with an error in a change of 20%, against a bar of 13% and 44% for predicting no change", "least_change_taken_as_resolved": "22%"}, "refractive index": {"bar": "missed, with an error in a change of 11%, against a bar of 3.5% and 22% for predicting no change", "least_change_taken_as_resolved": "13%"}, "mean bond length": {"bar": "missed, with an error in a change of 2.7% among films, against a bar of 2% and 22% for predicting no change", "least_change_taken_as_resolved": "4%"}, "mean coordination number": {"bar": "missed, with an error in a change of 13% (15% among films), against a bar of 10% and 69% for predicting no change", "least_change_taken_as_resolved": "17%"}}, "failed": {"Tauc gap, between like materials": "an error in a change of 29%, against a bar of 9% and 24% for predicting no change"}}, "atoms_in_the_cell": {"Ge": 35, "P": 12, "Te": 49}, "density_g_per_cm3": 5.276, "youngs_modulus_gpa": 31.577, "mean_coordination": 2.896, "mean_bond_length_angstrom": 2.644, "formation_energy_ev_per_atom": 0.066, "refractive_index": 4.392, "tauc_gap_ev": 0.502, "bulk_modulus_gpa": 19.953, "shear_modulus_gpa": 12.772, "hse06_gap_between_levels_at_gamma_ev": 0.5, "failures": ["It gave no response to a field. Its gap in r²SCAN is under 0.25 eV, which is too narrow for a finite field."], "structure_from_the_learned_potential": {"cubic_cell_side_angstrom": 14.277, "positions_angstrom": {"Ge": [[11.971, 2.864, 3.142], [12.993, 12.443, 3.282], [12.868, 9.781, 5.294], [12.216, 2.963, 13.548], [12.424, 12.854, 7.723], [3.294, 0.025, 12.455], [8.858, 4.24, 14.118], [13.821, 9.937, 8.979], [2.132, 3.365, 12.157], [9.954, 8.595, 12.64], [11.727, 6.382, 0.746], [9.433, 12.635, 3.792], [0.445, 9.58, 3.353], [5.144, 5.755, 0.49], [4.087, 7.172, 11.619], [5.813, 2.114, 13.604], [7.838, 9.512, 4.675], [2.444, 9.33, 5.712], [6.242, 6.303, 5.937], [10.066, 0.868, 6.674], [4.64, 10.285, 8.417], [0.952, 2.761, 7.015], [2.629, 5.568, 6.589], [9.223, 0.383, 12.699], [6.352, 8.323, 11.533], [5.838, 12.454, 5.698], [4.929, 9.315, 2.715], [9.807, 6.922, 6.173], [12.086, 4.601, 5.515], [6.125, 2.621, 10.131], [1.486, 12.287, 0.788], [4.543, 1.687, 6.3], [1.339, 5.663, 14.018], [8.409, 3.942, 7.826], [4.36, 10.84, 13.129]], "P": [[10.079, 2.087, 14.24], [13.495, 3.601, 9.998], [2.929, 7.185, 9.553], [10.583, 4.035, 8.803], [1.305, 4.491, 9.998], [10.61, 1.207, 1.932], [5.529, 10.194, 4.951], [11.614, 2.861, 7.212], [2.569, 3.816, 8.316], [0.941, 6.588, 10.216], [13.39, 2.127, 8.341], [4.618, 8.901, 6.515]], "Te": [[9.155, 11.063, 12.43], [12.575, 14.231, 5.456], [2.987, 4.693, 1.619], [6.649, 9.533, 13.801], [8.47, 6.812, 11.385], [8.58, 4.683, 5.339], [8.087, 8.335, 7.391], [5.279, 0.142, 4.107], [7.722, 11.143, 2.419], [14.125, 10.308, 0.919], [6.518, 5.149, 9.079], [10.688, 14.164, 9.113], [4.669, 4.669, 12.169], [2.6, 9.672, 9.917], [11.614, 6.226, 7.979], [0.521, 12.412, 8.597], [7.036, 14.063, 0.133], [3.263, 1.636, 0.246], [13.667, 1.755, 11.727], [8.342, 0.793, 3.143], [1.246, 12.7, 12.514], [11.377, 10.456, 7.635], [0.887, 14.006, 2.64], [5.658, 13.101, 12.035], [6.647, 3.596, 1.367], [11.781, 5.38, 12.601], [13.83, 2.818, 1.25], [4.291, 12.751, 7.768], [0.472, 4.412, 5.05], [3.993, 11.859, 1.302], [11.204, 7.958, 4.25], [6.754, 7.241, 3.386], [14.051, 6.631, 1.784], [0.305, 8.272, 6.86], [2.647, 8.074, 13.558], [1.82, 11.623, 4.563], [12.374, 8.793, 11.588], [4.382, 4.12, 5.072], [6.786, 10.292, 9.838], [7.412, 1.58, 7.776], [2.665, 7.872, 3.53], [11.895, 11.52, 11.638], [1.982, 0.699, 6.02], [2.92, 1.399, 10.306], [8.517, 2.725, 11.536], [10.182, 8.454, 0.942], [11.52, 13.348, 1.102], [8.348, 12.273, 6.302], [10.301, 4.819, 2.28]]}}, "structure_relaxed_by_dft": {"cubic_cell_side_angstrom": 14.236, "positions_angstrom": {"Ge": [[12.014, 2.594, 3.152], [12.607, 12.102, 2.456], [12.609, 9.933, 5.631], [12.203, 2.967, 13.464], [12.215, 12.735, 8.019], [3.283, 0.033, 12.405], [8.881, 4.293, 0.014], [13.933, 9.919, 9.159], [2.164, 3.367, 12.086], [9.945, 8.602, 12.761], [11.727, 6.314, 0.732], [9.495, 12.513, 3.623], [0.309, 9.483, 3.473], [5.277, 5.792, 0.584], [4.116, 7.24, 11.481], [5.846, 2.151, 13.575], [7.941, 9.492, 4.562], [2.422, 9.38, 5.755], [6.228, 6.502, 6.066], [10.189, 0.911, 6.52], [4.745, 10.223, 8.349], [1.044, 2.873, 7.05], [2.626, 5.72, 6.624], [9.138, 0.491, 12.594], [6.414, 8.318, 11.424], [5.841, 12.343, 5.51], [4.871, 9.143, 2.589], [9.696, 6.804, 6.167], [11.981, 4.674, 5.653], [5.885, 2.815, 10.193], [1.534, 12.301, 0.781], [4.659, 1.791, 5.986], [1.459, 5.738, 13.836], [8.237, 3.645, 7.72], [4.384, 10.896, 13.125]], "P": [[10.083, 2.129, 14.18], [13.483, 3.544, 9.963], [2.837, 7.243, 9.475], [10.459, 3.623, 8.753], [1.283, 4.541, 10.0], [10.741, 1.059, 1.74], [5.564, 10.066, 4.804], [11.706, 2.723, 7.153], [2.637, 3.96, 8.358], [0.892, 6.638, 10.233], [13.478, 2.038, 8.313], [4.673, 8.862, 6.429]], "Te": [[8.974, 11.012, 12.505], [12.316, 13.696, 5.598], [3.007, 4.676, 1.535], [6.656, 9.461, 13.759], [8.546, 6.803, 11.397], [8.394, 4.577, 5.279], [8.035, 8.324, 7.346], [5.314, 0.166, 3.959], [7.614, 11.145, 2.293], [14.17, 10.235, 0.94], [6.594, 5.194, 8.994], [10.416, 0.019, 9.138], [4.676, 4.754, 12.141], [2.591, 9.742, 9.845], [11.325, 5.963, 8.125], [0.492, 12.457, 8.681], [7.064, 14.092, 0.193], [3.215, 1.635, 0.28], [13.706, 1.734, 11.702], [8.544, 0.776, 2.933], [1.282, 12.582, 12.419], [11.247, 10.272, 8.085], [0.578, 13.857, 2.66], [5.674, 13.126, 11.98], [6.667, 3.567, 1.466], [11.844, 5.406, 12.494], [13.838, 2.815, 1.214], [4.401, 12.695, 7.669], [0.42, 4.566, 5.142], [4.044, 11.963, 1.366], [11.402, 7.767, 4.448], [6.663, 7.167, 3.344], [14.108, 6.586, 1.639], [0.219, 8.328, 6.951], [2.704, 8.136, 13.511], [1.592, 11.674, 4.597], [12.396, 8.892, 11.792], [4.416, 4.193, 5.038], [6.868, 10.386, 9.833], [6.807, 1.358, 7.77], [2.571, 7.882, 3.565], [11.855, 11.621, 11.804], [2.213, 0.784, 6.126], [2.881, 1.407, 10.267], [8.301, 2.882, 11.561], [10.159, 8.362, 1.126], [11.539, 13.279, 0.24], [8.384, 12.229, 6.095], [10.438, 4.719, 2.376]]}}, "run_times": ["melt and quench on a learned NEP in LAMMPS, and an anneal on PET-MAD-S 1.6, 6 runs (96 to 104 atoms): 1,350 to 1,699 s each on 4 vCPUs (AMD EPYC).", "r²SCAN+rVV10 relaxation in VASP, 6 runs (96 to 104 atoms): 512 to 1,318 s each on 16 vCPUs (AMD EPYC).", "a step, with no result, 4 runs: 105 to 9,577 s each on 16 vCPUs (AMD EPYC, Intel Xeon).", "r²SCAN+rVV10 elastic constants in VASP, 6 runs (96 to 104 atoms): 789 to 1,771 s each on 16 vCPUs (AMD EPYC).", "HSE06 levels in VASP, 4 runs (96 to 104 atoms): 144 to 223 s each on 16 vCPUs (AMD EPYC).", "r²SCAN optical spectrum in VASP, 4 runs (96 to 104 atoms): 559 to 670 s each on 16 vCPUs (AMD EPYC)."]}